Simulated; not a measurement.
{"molecule": "ScCl2", "what": "The cross section and rate for the ionisation of scandium dichloride by electrons, with its polarisability, in the gas", "formula": "Cl2Sc", "about": "Each species is calculated as one molecule in vacuum, in its lowest form found. Molecules are chosen to fill series, and some have never been made.", "series": ["The ions of MCl2, in the gas", "The ions of ScX2, in the gas", "The ions of ScClₙ, in the gas"], "method": {"structure": "The lowest form found of the neutral, a doublet, from starts that the learned potential OrbMol-v2 proposed. It was relaxed in ωB97X-D3(BJ), in PySCF.", "cross_section": "The binary-encounter-Bethe (BEB) model of Kim and Rudd (Phys. Rev. A 50, 3954), a formula with no fitted constant, on the binding and kinetic energies of Hartree–Fock orbitals from PySCF 2.15.1. Those are in def2-TZVP. The level with the largest share (100%) of the orbital that ωB97X-D3(BJ)'s ion lacks is moved to ωB97M-V's vertical ionisation energy, as is any that lies above that, and the others keep Hartree–Fock's energies, which are often too deep. The rates depend strongly on those levels, so they're rougher than the peak. It's the total over all the ions that a collision gives, but leaves out excitation followed by autoionisation. Orbitals of like energies are listed together. Atoms beyond Ne have that basis uncontracted, and SBKJC core potentials, after Huo and Kim (Chem. Phys. Lett. 319, 576). Ionisation from those cores is left out.", "on_G₀W₀'s_levels": "The same sum, on ωB97X-D3(BJ)'s orbitals in that basis, with their binding energies from PySCF's G₀W₀ (density-fitted, by analytic continuation), and with no level moved. Each estimates a band of the photoelectron spectrum, without spin–orbit coupling, though beyond about 20 eV a real band often breaks up into satellites. Levels that DFT puts deeper than 40 eV only keep DFT's energies, and are marked so. A level's make-up is Löwdin's, in the free atoms' orbitals. Each spin has levels of its own, which only roughly stand for the ion's multiplets.", "dipole_and_polarisability": "ωB97M-V without its VV10 term, in PySCF, with all electrons in x2c-TZVPPall and diffuse functions. The polarisability is the electronic part alone, from the dipole in small static fields."}, "checks_against_measurements": ["On 1 measured peak cross section of a transition metal's compound, BEB on Hartree–Fock's levels is off by 0.30 Å² (2.0%), but that is too few to judge. BEB on G₀W₀'s levels is off by 9.7%.", "The rates, and the cross sections away from the peak, aren't checked.", "On 23 measured first photoelectron bands of transition metals' compounds (mostly closed shells), G₀W₀ is off by a mean of 0.25 eV (2.6%) and at most 0.7 eV, which passes the limit of 5% that was set beforehand. Their deeper levels aren't checked.", "On 16 measured polarisabilities (of hydrides, halides, three metallocenes and OsO4), ωB97M-V is off by a mean of 0.31 Å³ (3.6%), which passes the limit of 6% that was set beforehand, as do its trends. It had no case like this one, so this counts as unchecked."], "vertical_ionisation_energy_eV": {"ωB97M-V": 7.77, "PBE0-D3(BJ)": 7.65, "r²SCAN-D4": 7.58, "B2GP-PLYP-D3(BJ)": 7.58, "CCSD(T)": 7.52}, "Hartree–Fock_orbitals_[binding_eV,kinetic_eV,electrons]": [[9.6, 79.7, 1, "moved to the ionisation energy"], [12.0, 21.9, 8], [12.2, 25.7, 2], [13.3, 23.9, 2], [28.1, 15.4, 4], [41.7, 56.2, 2], [43.2, 55.2, 2], [44.5, 56.2, 2], [69.8, 32.0, 1], [71.3, 31.9, 1]], "BEB_cross_section_Å²": {"8 eV": 0.0136, "10 eV": 0.14, "12 eV": 0.286, "15 eV": 2.08, "20 eV": 4.77, "30 eV": 7.82, "50 eV": 10.0, "70 eV": 10.3, "100 eV": 9.88, "200 eV": 7.67, "500 eV": 4.43, "1000 eV": 2.67}, "its_peak": {"eV": 67, "Å²": 10.3}, "BEB_rate_coefficient_for_Maxwellian_electrons_m³_per_s": {"kT = 2 eV": {"value": 3.4e-16, "with_the_methods'_highest_and_lowest_ionisation_energies": [3.4e-16, 3.6e-16]}, "kT = 3 eV": {"value": 2.6e-15, "with_the_methods'_highest_and_lowest_ionisation_energies": [2.6e-15, 2.7e-15]}, "kT = 5 eV": {"value": 1.7e-14, "with_the_methods'_highest_and_lowest_ionisation_energies": [1.7e-14, 1.7e-14]}, "kT = 10 eV": {"value": 8.1e-14, "with_the_methods'_highest_and_lowest_ionisation_energies": [8.1e-14, 8.1e-14]}}, "on_G₀W₀'s_levels": {"G₀W₀_levels_[binding_eV,kinetic_eV,electrons,make-up]": [[7.4, 79.7, 1, "82% Sc 3d"], [11.5, 22.4, 8, "93% Cl 3p"], [11.7, 25.9, 2, "98% Cl 3p"], [12.7, 25.1, 2, "86% Cl 3p"], [23.7, 15.5, 4, "91% Cl 3s"], [38.1, 56.0, 2, "100% Sc 3p"], [39.3, 55.5, 4, "99% Sc 3p"], [61.2, 31.9, 2, "99% Sc 3s", "DFT's"]], "BEB_cross_section_Å²": {"8 eV": 0.0387, "10 eV": 0.18, "12 eV": 0.565, "15 eV": 2.61, "20 eV": 5.43, "30 eV": 8.74, "50 eV": 11.0, "70 eV": 11.3, "100 eV": 10.8, "200 eV": 8.31, "500 eV": 4.78, "1000 eV": 2.87}, "its_peak": {"eV": 66, "Å²": 11.3}, "BEB_rate_coefficient_for_Maxwellian_electrons_m³_per_s": {"kT = 2 eV": 4.5e-16, "kT = 3 eV": 3.3e-15, "kT = 5 eV": 1.9e-14, "kT = 10 eV": 9.1e-14}, "agreement": "Its first level, at 7.42 eV, is 5% below ωB97M-V's vertical ionisation energy. Its peak is 10% above that on Hartree–Fock's levels, and its rate at kT = 3 eV is 24% above theirs."}, "in_ωB97M-V": {"dipole_moment_D": 0.05, "mean_polarisability_Å³": "It has no value, since the dipole didn't change linearly with the field."}, "atoms_in_ωB97X-D3(BJ)_Å": "Sc 0.000 0.000 0.000; Cl 2.292 -0.064 0.536; Cl -2.291 0.085 -0.539", "run_times": ["ωB97X-D3(BJ) relaxations of a neutral species, with its vibrations, and its single points in four functionals and with spin–orbit coupling, and its ions at that structure, its Hartree–Fock orbitals and its dipole in small fields, in PySCF (3 atoms): 488 s on 4 vCPUs (AMD EPYC).", "ωB97X-D3(BJ) single points of a neutral and its cation, with the neutral's Hartree–Fock orbitals and G0W0 levels, in PySCF (3 atoms): 47 s on 4 vCPUs (AMD EPYC)."]}